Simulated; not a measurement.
{"material": "amorphous Hf₀.₉La₀.₁O₁.₆₇N₀.₁₉ on 3C-SiC", "family": "amorphous insulators on silicon, germanium and other cubic channels", "design": {"channel": "3C-SiC", "host": "Hf", "guest": "La", "share": 0.1, "nitrogen": 0.1}, "what": "one periodic stack of amorphous Hf₀.₉La₀.₁O₁.₆₇N₀.₁₉ and 3C-SiC(001), with two interfaces", "formula": "Hf25La3C60N7O64Si70", "method": "A stack is periodic, with two abrupt interfaces on 3C-SiC(001), and has no native oxide, interlayer, hydrogen or fixed charge. Both of the channel's faces end in Si. The insulator has just enough extra anions to take the electrons of the faces' cut bonds. The insulator was melted and quenched between the faces by the learned potential PET-MAD, with every mass set to 25 u, under restraints that keep the channel whole, its back bonds free of anions, the anions apart and the film unpolarised. Then r²SCAN relaxed it for up to about eight steps at one k-point, with the channel's inner planes held, and lined up the two sides by the potentials at their atoms. The insulator's edges are medians over 6 cells of the glass alone, which PET-MAD quenched and r²SCAN relaxed. They are from PBE0 with 1/ε∞ of exact exchange, in one snapshot of PET-MAD's zero-point and 300 K vibrations. The channel's edges are HSE06's at r²SCAN's lattice, with the valence edge raised as spin–orbit coupling raises r²SCAN's. The code is our DFT code, but for the channel's lattice and spin–orbit shift and the glass's ε∞, which are VASP's.", "check_against_measurements": {"summary": "This method failed its check, against internal photoemission from one group on 12 channels and photoemission from seven groups on silicon. Between channels, a change in the insulator's conduction edge over the channel's valence edge was 0.68 eV off (root mean square), where 0.5 was allowed and predicting no change gives 0.70. A change of insulator was 0.69 eV off for electrons, against 0.64, and 0.87 for holes, against 0.92. Without silica, both were about twice as far off as predicting no change. Against internal photoemission, the conduction edges of insulators other than silica lay 0.5 eV too low on silicon, on average, and 0.5 eV too high on germanium. Barriers for holes were 0.7 eV too high on average, and Al₂O₃'s and HfO₂'s on silicon 0.9 to 2.3 eV too high. Nine of the alloy channels weren't compared, SiGe among them. The channel's gap, which the barrier for electrons subtracts, is unchecked, as are the density, the permittivity and the bonds.", "properties": {}}, "caveats": ["The potential feels no long-range field, and it sets where the ions near the interface end up, and so the interface's dipole. Melting eight pairs again in r²SCAN moved their mean barriers by up to 0.7 eV, and the standard errors leave that out.", "A stack has a gap if r²SCAN gives it over 0.3 eV at its one k-point. The others are averaged in, and the mean is unsound if they are the majority.", "By our own rule, a cell is partly crystallised if its cations' strongest Bragg peak is over half a perfect crystal's. Glassy ones have 0.15 to 0.4 of it, and some lie between.", "The hybrid's gaps of these glasses can miss those of real films by about 2 eV either way. Silica's is 9.9 eV against a measured 8.9 (Afanas'ev and Stesmans, 2000)."], "this_stack": {"electron_barrier_ev": 2.051, "hole_barrier_ev": 0.829, "r2scan_gap_at_one_k_point_ev": 2.088}, "mean_of_all_stacks": {"electron_barrier_ev": 2.077, "hole_barrier_ev": 0.805, "percent_with_a_gap": 100.0}, "partly_crystallised": false, "strongest_bragg_peak_of_the_cations": 0.308, "mean_atom_of_the_channel_faces": {"bonds_to_insulator_anions": 2.05, "bonds_to_insulator_cations": 0.0, "bonds_along_the_face": 0.0, "share_with_under_four_bonds": 0.0}, "largest_force_left_ev_angstrom": 0.118, "quench_ps": 13.8, "structure_from_learned_potential": {"lattice_angstrom": [[8.708, 4.354, 0.0], [-4.354, 8.708, 0.0], [0.0, 0.0, 29.272]], "sites_fractional": [["Si", 0.9974, 0.0005, 0.4437], ["Si", 0.2798, 0.0944, 0.442], ["Si", 0.1973, 0.4011, 0.4376], ["Si", 0.4708, 0.507, 0.4511], ["Si", 0.3923, 0.8018, 0.4421], ["Si", 0.6974, 0.8901, 0.4612], ["Si", 0.5617, 0.1979, 0.4504], ["Si", 0.9169, 0.2976, 0.443], ["Si", 0.8276, 0.6015, 0.4474], ["Si", 0.1106, 0.7026, 0.4415], ["C", 0.245, 0.2478, 0.4056], ["C", 0.3408, 0.9493, 0.4066], ["C", 0.4468, 0.6491, 0.4089], ["C", 0.5423, 0.3565, 0.4135], ["C", 0.6451, 0.0517, 0.4163], ["C", 0.7496, 0.7477, 0.4151], ["C", 0.854, 0.4486, 0.4092], ["C", 0.9511, 0.1492, 0.4069], ["C", 0.0505, 0.8508, 0.4077], ["C", 0.151, 0.5529, 0.4046], ["Si", 0.0971, 0.1987, 0.3692], ["Si", 0.1966, 0.8994, 0.3697], ["Si", 0.3023, 0.6006, 0.3696], ["Si", 0.3997, 0.301, 0.3713], ["Si", 0.5004, 1.0, 0.3736], ["Si", 0.6021, 0.699, 0.3739], ["Si", 0.6972, 0.4005, 0.3738], ["Si", 0.7929, 0.0997, 0.3741], ["Si", 0.8963, 0.8, 0.373], ["Si", 0.9989, 0.5004, 0.3698], ["C", 0.15, 0.05, 0.3347], ["C", 0.45, 0.15, 0.3347], ["C", 0.35, 0.45, 0.3347], ["C", 0.65, 0.55, 0.3347], ["C", 0.55, 0.85, 0.3347], ["C", 0.85, 0.95, 0.3347], ["C", 0.75, 0.25, 0.3347], ["C", 0.05, 0.35, 0.3347], ["C", 0.95, 0.65, 0.3347], ["C", 0.25, 0.75, 0.3347], ["Si", 0.0, 0.0, 0.2975], ["Si", 0.3, 0.1, 0.2975], ["Si", 0.2, 0.4, 0.2975], ["Si", 0.5, 0.5, 0.2975], ["Si", 0.4, 0.8, 0.2975], ["Si", 0.7, 0.9, 0.2975], ["Si", 0.6, 0.2, 0.2975], ["Si", 0.9, 0.3, 0.2975], ["Si", 0.8, 0.6, 0.2975], ["Si", 0.1, 0.7, 0.2975], ["C", 0.25, 0.25, 0.2603], ["C", 0.35, 0.95, 0.2603], ["C", 0.45, 0.65, 0.2603], ["C", 0.55, 0.35, 0.2603], ["C", 0.65, 0.05, 0.2603], ["C", 0.75, 0.75, 0.2603], ["C", 0.85, 0.45, 0.2603], ["C", 0.95, 0.15, 0.2603], ["C", 0.05, 0.85, 0.2603], ["C", 0.15, 0.55, 0.2603], ["Si", 0.1, 0.2, 0.2231], ["Si", 0.2, 0.9, 0.2231], ["Si", 0.3, 0.6, 0.2231], ["Si", 0.4, 0.3, 0.2231], ["Si", 0.5, 1.0, 0.2231], ["Si", 0.6, 0.7, 0.2231], ["Si", 0.7, 0.4, 0.2231], ["Si", 0.8, 0.1, 0.2231], ["Si", 0.9, 0.8, 0.2231], ["Si", 1.0, 0.5, 0.2231], ["C", 0.15, 0.05, 0.1859], ["C", 0.45, 0.15, 0.1859], ["C", 0.35, 0.45, 0.1859], ["C", 0.65, 0.55, 0.1859], ["C", 0.55, 0.85, 0.1859], ["C", 0.85, 0.95, 0.1859], ["C", 0.75, 0.25, 0.1859], ["C", 0.05, 0.35, 0.1859], ["C", 0.95, 0.65, 0.1859], ["C", 0.25, 0.75, 0.1859], ["Si", 0.0, 0.0, 0.1487], ["Si", 0.3, 0.1, 0.1487], ["Si", 0.2, 0.4, 0.1487], ["Si", 0.5, 0.5, 0.1487], ["Si", 0.4, 0.8, 0.1487], ["Si", 0.7, 0.9, 0.1487], ["Si", 0.6, 0.2, 0.1487], ["Si", 0.9, 0.3, 0.1487], ["Si", 0.8, 0.6, 0.1487], ["Si", 0.1, 0.7, 0.1487], ["C", 0.25, 0.25, 0.1116], ["C", 0.35, 0.95, 0.1116], ["C", 0.45, 0.65, 0.1116], ["C", 0.55, 0.35, 0.1116], ["C", 0.65, 0.05, 0.1116], ["C", 0.75, 0.75, 0.1116], ["C", 0.85, 0.45, 0.1116], ["C", 0.95, 0.15, 0.1116], ["C", 0.05, 0.85, 0.1116], ["C", 0.15, 0.55, 0.1116], ["Si", 0.0989, 0.2021, 0.0736], ["Si", 0.2022, 0.9063, 0.072], ["Si", 0.2981, 0.6078, 0.0752], ["Si", 0.3975, 0.3022, 0.0753], ["Si", 0.4988, 0.0007, 0.0721], ["Si", 0.6009, 0.6996, 0.0757], ["Si", 0.7023, 0.3957, 0.0756], ["Si", 0.7981, 0.0968, 0.0731], ["Si", 0.901, 0.7989, 0.0746], ["Si", 0.9998, 0.4998, 0.0754], ["C", 0.1505, 0.0571, 0.0337], ["C", 0.4452, 0.156, 0.0336], ["C", 0.3468, 0.4566, 0.0406], ["C", 0.6548, 0.5479, 0.0402], ["C", 0.5501, 0.8444, 0.0344], ["C", 0.8484, 0.9448, 0.0354], ["C", 0.7488, 0.2475, 0.0354], ["C", 0.046, 0.3539, 0.0375], ["C", 0.9527, 0.6486, 0.038], ["C", 0.2531, 0.7567, 0.0341], ["Si", 0.9961, 0.0038, 0.9964], ["Si", 0.2852, 0.1409, 0.9947], ["Si", 0.1923, 0.4238, 0.0038], ["Si", 0.4991, 0.5051, 0.008], ["Si", 0.4086, 0.7806, 0.9943], ["Si", 0.7091, 0.8657, 0.0006], ["Si", 0.5925, 0.2226, 1.0], ["Si", 0.9047, 0.289, 0.9973], ["Si", 0.8087, 0.5799, 0.0036], ["Si", 0.0961, 0.7104, 0.9994], ["O", 0.9359, 0.9316, 0.8724], ["O", 0.764, 0.7155, 0.9718], ["O", 0.3701, 0.9685, 0.8565], ["O", 0.476, 0.6686, 0.5877], ["O", 0.1806, 0.1072, 0.601], ["O", 0.6657, 0.9683, 0.8667], ["O", 0.147, 0.5628, 0.9742], ["N", 0.8697, 0.2148, 0.6691], ["O", 0.5766, 0.4364, 0.5854], ["Hf", 0.3131, 0.5834, 0.5512], ["O", 0.6062, 0.2602, 0.4993], ["O", 0.5753, 0.1827, 0.7093], ["O", 0.9828, 0.2911, 0.5805], ["O", 0.0637, 0.3616, 0.4682], ["Hf", 0.9933, 0.3623, 0.7099], ["La", 0.1642, 0.9436, 0.8979], ["Hf", 0.0156, 0.0635, 0.6456], ["O", 0.8486, 0.4412, 0.9734], ["O", 0.4756, 0.203, 0.8708], ["N", 0.6989, 0.974, 0.6504], ["O", 0.7064, 0.8363, 0.5201], ["O", 0.8917, 0.7931, 0.7817], ["O", 0.1683, 0.3334, 0.7516], ["O", 0.4375, 0.2894, 0.7765], ["N", 0.6655, 0.4586, 0.6747], ["O", 0.518, 0.5145, 0.8864], ["O", 0.4106, 0.1406, 0.4727], ["N", 0.2298, 0.7535, 0.7374], ["Hf", 0.3302, 0.2441, 0.7163], ["O", 0.7346, 0.7579, 0.6019], ["O", 0.9318, 0.9735, 0.5894], ["O", 0.6146, 0.5321, 0.7822], ["O", 0.1064, 0.5286, 0.5487], ["O", 0.3151, 0.3528, 0.5567], ["Hf", 0.2396, 0.5466, 0.7554], ["O", 0.2523, 0.7432, 0.4709], ["O", 0.2447, 0.2945, 0.9742], ["O", 0.7045, 0.7175, 0.8541], ["O", 0.2712, 0.5275, 0.6199], ["Hf", 0.1759, 0.334, 0.6106], ["O", 0.3209, 0.4485, 0.4707], ["Hf", 0.4724, 0.5199, 0.6473], ["O", 0.4504, 0.051, 0.5797], ["O", 0.3965, 0.2817, 0.6456], ["O", 0.9613, 0.9844, 0.7107], ["O", 0.7716, 0.063, 0.7876], ["Hf", 0.5011, 0.0125, 0.9097], ["O", 0.8273, 0.5198, 0.5777], ["N", 0.9507, 0.1479, 0.9662], ["O", 0.5491, 0.3769, 0.9758], ["Hf", 0.6553, 0.6309, 0.5513], ["O", 0.496, 0.7089, 0.6827], ["O", 0.1405, 0.0497, 0.4707], ["O", 0.5043, 0.8048, 0.7913], ["O", 0.7676, 0.3212, 0.8731], ["Hf", 0.3417, 0.1443, 0.8196], ["O", 0.1254, 0.8765, 0.6479], ["La", 0.9012, 0.1669, 0.843], ["O", 0.6734, 0.9291, 0.9507], ["O", 0.4575, 0.6299, 0.9757], ["Hf", 0.0151, 0.7785, 0.7299], ["O", 0.8608, 0.9596, 0.4716], ["O", 0.0336, 0.5573, 0.7393], ["O", 0.4021, 0.8506, 0.944], ["O", 0.33, 0.0539, 0.7542], ["Hf", 0.5018, 0.2557, 0.5558], ["Hf", 0.9416, 0.4185, 0.5305], ["O", 0.7627, 0.544, 0.4946], ["Hf", 0.7887, 0.8318, 0.9019], ["N", 0.043, 0.8507, 0.9667], ["Hf", 0.7106, 0.8682, 0.7996], ["Hf", 0.5941, 0.3392, 0.9022], ["Hf", 0.5103, 0.6205, 0.8295], ["Hf", 0.6926, 0.7746, 0.6716], ["O", 0.2273, 0.7714, 0.5673], ["O", 0.6639, 0.8908, 0.7305], ["O", 0.3158, 0.5761, 0.8154], ["La", 0.014, 0.6874, 0.6093], ["O", 0.5234, 0.855, 0.4695], ["O", 0.3833, 0.4605, 0.711], ["O", 0.3908, 0.9709, 0.6668], ["O", 0.3154, 0.0791, 0.9445], ["O", 0.8884, 0.7192, 0.6796], ["Hf", 0.6259, 0.3803, 0.7395], ["Hf", 0.7753, 0.0851, 0.7178], ["O", 0.9779, 0.6503, 0.4711], ["O", 0.499, 0.5756, 0.5027], ["Hf", 0.4016, 0.8599, 0.731], ["O", 0.0132, 0.4561, 0.6488], ["N", 0.6759, 0.1863, 0.5932], ["Hf", 0.7401, 0.9688, 0.5789], ["O", 0.8185, 0.3059, 0.7511], ["O", 0.8517, 0.2679, 0.4916], ["Hf", 0.781, 0.3529, 0.6236], ["O", 0.1531, 0.1449, 0.843], ["Hf", 0.285, 0.9335, 0.6056], ["O", 0.143, 0.2302, 0.6753], ["O", 0.603, 0.1634, 0.9481], ["Hf", 0.5392, 0.1079, 0.6445]]}, "structure_after_r2scan": {"lattice_angstrom": [[8.708, 4.354, 0.0], [-4.354, 8.708, 0.0], [0.0, 0.0, 29.272]], "sites_fractional": [["Si", 0.9991, 0.0009, 0.444], ["Si", 0.2826, 0.0951, 0.4421], ["Si", 0.2024, 0.4027, 0.4381], ["Si", 0.4758, 0.5066, 0.4515], ["Si", 0.3962, 0.8033, 0.4428], ["Si", 0.7024, 0.8838, 0.4615], ["Si", 0.5665, 0.1926, 0.4498], ["Si", 0.9197, 0.2963, 0.4433], ["Si", 0.8336, 0.599, 0.4487], ["Si", 0.1136, 0.7046, 0.4417], ["C", 0.2473, 0.2488, 0.4059], ["C", 0.3436, 0.95, 0.4067], ["C", 0.4492, 0.6491, 0.4094], ["C", 0.5453, 0.3552, 0.4142], ["C", 0.6477, 0.0499, 0.4153], ["C", 0.7531, 0.7448, 0.4155], ["C", 0.8566, 0.4471, 0.4097], ["C", 0.9524, 0.1487, 0.4069], ["C", 0.0515, 0.8517, 0.4077], ["C", 0.1534, 0.5533, 0.405], ["Si", 0.0986, 0.1992, 0.3695], ["Si", 0.1983, 0.9, 0.3701], ["Si", 0.3037, 0.6011, 0.3701], ["Si", 0.4013, 0.3012, 0.3717], ["Si", 0.5019, 0.0, 0.3736], ["Si", 0.6038, 0.6988, 0.3744], ["Si", 0.6991, 0.4004, 0.3741], ["Si", 0.7942, 0.0993, 0.374], ["Si", 0.8976, 0.7999, 0.3734], ["Si", 0.0009, 0.5003, 0.3703], ["C", 0.15, 0.05, 0.3347], ["C", 0.45, 0.15, 0.3347], ["C", 0.35, 0.45, 0.3347], ["C", 0.65, 0.55, 0.3347], ["C", 0.55, 0.85, 0.3347], ["C", 0.85, 0.95, 0.3347], ["C", 0.75, 0.25, 0.3347], ["C", 0.05, 0.35, 0.3347], ["C", 0.95, 0.65, 0.3347], ["C", 0.25, 0.75, 0.3347], ["Si", 0.0, 0.0, 0.2975], ["Si", 0.3, 0.1, 0.2975], ["Si", 0.2, 0.4, 0.2975], ["Si", 0.5, 0.5, 0.2975], ["Si", 0.4, 0.8, 0.2975], ["Si", 0.7, 0.9, 0.2975], ["Si", 0.6, 0.2, 0.2975], ["Si", 0.9, 0.3, 0.2975], ["Si", 0.8, 0.6, 0.2975], ["Si", 0.1, 0.7, 0.2975], ["C", 0.25, 0.25, 0.2603], ["C", 0.35, 0.95, 0.2603], ["C", 0.45, 0.65, 0.2603], ["C", 0.55, 0.35, 0.2603], ["C", 0.65, 0.05, 0.2603], ["C", 0.75, 0.75, 0.2603], ["C", 0.85, 0.45, 0.2603], ["C", 0.95, 0.15, 0.2603], ["C", 0.05, 0.85, 0.2603], ["C", 0.15, 0.55, 0.2603], ["Si", 0.1, 0.2, 0.2231], ["Si", 0.2, 0.9, 0.2231], ["Si", 0.3, 0.6, 0.2231], ["Si", 0.4, 0.3, 0.2231], ["Si", 0.5, 1.0, 0.2231], ["Si", 0.6, 0.7, 0.2231], ["Si", 0.7, 0.4, 0.2231], ["Si", 0.8, 0.1, 0.2231], ["Si", 0.9, 0.8, 0.2231], ["Si", 1.0, 0.5, 0.2231], ["C", 0.15, 0.05, 0.1859], ["C", 0.45, 0.15, 0.1859], ["C", 0.35, 0.45, 0.1859], ["C", 0.65, 0.55, 0.1859], ["C", 0.55, 0.85, 0.1859], ["C", 0.85, 0.95, 0.1859], ["C", 0.75, 0.25, 0.1859], ["C", 0.05, 0.35, 0.1859], ["C", 0.95, 0.65, 0.1859], ["C", 0.25, 0.75, 0.1859], ["Si", 0.0, 0.0, 0.1487], ["Si", 0.3, 0.1, 0.1487], ["Si", 0.2, 0.4, 0.1487], ["Si", 0.5, 0.5, 0.1487], ["Si", 0.4, 0.8, 0.1487], ["Si", 0.7, 0.9, 0.1487], ["Si", 0.6, 0.2, 0.1487], ["Si", 0.9, 0.3, 0.1487], ["Si", 0.8, 0.6, 0.1487], ["Si", 0.1, 0.7, 0.1487], ["C", 0.25, 0.25, 0.1116], ["C", 0.35, 0.95, 0.1116], ["C", 0.45, 0.65, 0.1116], ["C", 0.55, 0.35, 0.1116], ["C", 0.65, 0.05, 0.1116], ["C", 0.75, 0.75, 0.1116], ["C", 0.85, 0.45, 0.1116], ["C", 0.95, 0.15, 0.1116], ["C", 0.05, 0.85, 0.1116], ["C", 0.15, 0.55, 0.1116], ["Si", 0.0998, 0.2006, 0.0732], ["Si", 0.2026, 0.9051, 0.0717], ["Si", 0.2986, 0.6062, 0.0748], ["Si", 0.3977, 0.301, 0.0752], ["Si", 0.4992, 0.9998, 0.0722], ["Si", 0.601, 0.6984, 0.0756], ["Si", 0.7021, 0.3952, 0.0758], ["Si", 0.7989, 0.0956, 0.0733], ["Si", 0.9013, 0.7978, 0.0746], ["Si", 0.0003, 0.499, 0.0753], ["C", 0.1523, 0.0546, 0.0334], ["C", 0.4458, 0.1541, 0.0342], ["C", 0.347, 0.4543, 0.0405], ["C", 0.654, 0.5462, 0.0404], ["C", 0.5508, 0.8435, 0.0347], ["C", 0.8493, 0.9431, 0.0359], ["C", 0.7491, 0.2466, 0.0366], ["C", 0.0465, 0.3529, 0.0378], ["C", 0.9524, 0.6468, 0.0382], ["C", 0.2529, 0.7553, 0.0338], ["Si", 0.9967, 0.002, 0.9965], ["Si", 0.2885, 0.1375, 0.9943], ["Si", 0.1928, 0.4205, 0.0037], ["Si", 0.4995, 0.5017, 0.0076], ["Si", 0.4102, 0.7783, 0.9946], ["Si", 0.7111, 0.8632, 0.0013], ["Si", 0.5939, 0.2197, 0.0013], ["Si", 0.9045, 0.287, 0.9984], ["Si", 0.8079, 0.5771, 0.0041], ["Si", 0.0952, 0.708, 0.9992], ["O", 0.9531, 0.9303, 0.8706], ["O", 0.7649, 0.7127, 0.973], ["O", 0.3907, 0.9558, 0.8562], ["O", 0.4997, 0.6646, 0.5929], ["O", 0.2266, 0.0635, 0.6039], ["O", 0.6802, 0.9491, 0.8674], ["O", 0.1461, 0.5595, 0.9746], ["N", 0.9153, 0.1765, 0.6708], ["O", 0.5678, 0.4272, 0.5808], ["Hf", 0.3459, 0.5461, 0.5548], ["O", 0.621, 0.2406, 0.4993], ["O", 0.6171, 0.1503, 0.7095], ["O", 0.0216, 0.2473, 0.5813], ["O", 0.0678, 0.3608, 0.4678], ["Hf", 0.0378, 0.3283, 0.7117], ["La", 0.1828, 0.9328, 0.8974], ["Hf", 0.0618, 0.0232, 0.6461], ["O", 0.8466, 0.4379, 0.974], ["O", 0.4953, 0.1939, 0.8716], ["N", 0.736, 0.9433, 0.6506], ["O", 0.7173, 0.8225, 0.5209], ["O", 0.9428, 0.7636, 0.7831], ["O", 0.2142, 0.2982, 0.7547], ["O", 0.4835, 0.2611, 0.776], ["N", 0.698, 0.4245, 0.6734], ["O", 0.5578, 0.5065, 0.8895], ["O", 0.415, 0.139, 0.4723], ["N", 0.2745, 0.7213, 0.7401], ["Hf", 0.3725, 0.2089, 0.7163], ["O", 0.7758, 0.7283, 0.6007], ["O", 0.9692, 0.936, 0.5908], ["O", 0.6619, 0.5005, 0.784], ["O", 0.1351, 0.4937, 0.5518], ["O", 0.3349, 0.309, 0.5561], ["Hf", 0.2861, 0.5135, 0.757], ["O", 0.2542, 0.7493, 0.4698], ["O", 0.2436, 0.2904, 0.9744], ["O", 0.75, 0.7009, 0.8571], ["O", 0.3056, 0.488, 0.6226], ["Hf", 0.2125, 0.295, 0.6113], ["O", 0.3256, 0.4481, 0.4723], ["Hf", 0.505, 0.4968, 0.6491], ["O", 0.4903, 0.0161, 0.5808], ["O", 0.4325, 0.2465, 0.6456], ["O", 0.003, 0.9483, 0.7111], ["O", 0.8116, 0.0365, 0.7872], ["Hf", 0.5185, 0.0034, 0.9099], ["O", 0.8457, 0.4788, 0.5777], ["N", 0.9493, 0.1465, 0.968], ["O", 0.5496, 0.3717, 0.9764], ["Hf", 0.6752, 0.6101, 0.5523], ["O", 0.5374, 0.678, 0.6867], ["O", 0.1424, 0.0512, 0.4705], ["O", 0.551, 0.7801, 0.7929], ["O", 0.7902, 0.3036, 0.8741], ["Hf", 0.3675, 0.1296, 0.8195], ["O", 0.168, 0.8348, 0.6492], ["La", 0.9336, 0.1691, 0.8383], ["O", 0.6828, 0.9257, 0.9512], ["O", 0.4564, 0.627, 0.976], ["Hf", 0.0591, 0.7442, 0.7299], ["O", 0.863, 0.9597, 0.473], ["O", 0.0812, 0.5236, 0.7391], ["O", 0.4076, 0.8479, 0.9442], ["O", 0.3694, 0.0261, 0.7556], ["Hf", 0.5279, 0.2277, 0.557], ["Hf", 0.9712, 0.3798, 0.5345], ["O", 0.7691, 0.538, 0.4949], ["Hf", 0.8116, 0.831, 0.9046], ["N", 0.0403, 0.8473, 0.9658], ["Hf", 0.7614, 0.8426, 0.8013], ["Hf", 0.619, 0.3254, 0.904], ["Hf", 0.5589, 0.5983, 0.8301], ["Hf", 0.7325, 0.7438, 0.6716], ["O", 0.255, 0.7329, 0.5676], ["O", 0.7163, 0.8529, 0.7315], ["O", 0.3669, 0.5429, 0.8161], ["La", 0.0414, 0.6609, 0.6073], ["O", 0.529, 0.8542, 0.4705], ["O", 0.4247, 0.4275, 0.7118], ["O", 0.4316, 0.9366, 0.6686], ["O", 0.3237, 0.0757, 0.9444], ["O", 0.927, 0.6858, 0.6801], ["Hf", 0.6641, 0.35, 0.7402], ["Hf", 0.8156, 0.0488, 0.717], ["O", 0.9825, 0.6532, 0.4719], ["O", 0.5106, 0.5701, 0.5033], ["Hf", 0.4433, 0.8308, 0.7332], ["O", 0.0396, 0.4181, 0.6495], ["N", 0.709, 0.1663, 0.5944], ["Hf", 0.7766, 0.9437, 0.5786], ["O", 0.8613, 0.2806, 0.7522], ["O", 0.8639, 0.2564, 0.4927], ["Hf", 0.8272, 0.3181, 0.6282], ["O", 0.1787, 0.1315, 0.844], ["Hf", 0.333, 0.8861, 0.6065], ["O", 0.1838, 0.1974, 0.6772], ["O", 0.6132, 0.1563, 0.9505], ["Hf", 0.5753, 0.0776, 0.6447]]}, "definitions": "The barrier for holes is the channel's valence edge less the insulator's, and that for electrons is the insulator's conduction edge less the channel's. By our own rule, the glass's valence edge passes over one filled level for every 20 anions, which in oxides usually puts it 0.2 to 0.7 eV under the highest, and with nitrogen can put it further. Its conduction edge passes over up to as many empty levels that are spread over fewer than ten atoms.", "run_times": ["r²SCAN and HSE06 on the channel's crystal in our DFT code (8 atoms): 9 s on 16 vCPUs (AMD EPYC).", "melt, quench and vibrations of the glass with PET-MAD, 6 runs (100 atoms): 1,601 to 2,308 s each on 4 vCPUs (AMD EPYC).", "r²SCAN relaxation of the glass in our DFT code, 6 runs (100 atoms): 247 to 992 s each on 16 vCPUs (Intel Xeon).", "levels of the glass in our DFT code, once with HSE06 and twice with dielectric-dependent PBE0, 6 runs (100 atoms): 444 to 2,434 s each on 16 vCPUs (AMD EPYC, Intel Xeon).", "melt and quench of the insulator on the channel with PET-MAD, 10 runs (229 atoms): 585 to 1,123 s each on 16 vCPUs (AMD EPYC, Intel Xeon).", "r²SCAN relaxation of the stack in our DFT code, 10 runs (229 atoms): 126 to 320 s each on 16 vCPUs (AMD EPYC, Intel Xeon)."]}